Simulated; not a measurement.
{"formula": "Ba2AsSe3Br", "space_group": "Pnma", "property": "point defect", "of": {"defect": "O on Br's site"}, "method": {"name": "HSE06 supercell at one k-point, with the atoms held where r²SCAN+rVV10 left them after a search in PBEsol, and corrected for its size", "program": "VASP 6.6.1, with our DFT code for the band gap and the permittivities, and pydefect 0.10.1 for the correction", "known_error": "Only two deep acceptors' levels were checked, which were 0.06 and 0.13 eV deeper than measured; it binds localised holes less deeply than our study in r²SCAN, by up to 2 eV in the widest gaps."}, "notes": ["Charges from +1 to −1 were calculated, in a supercell of 56 atoms whose images lie 12.3 Å apart. There, at one mean-value k-point, away from Γ, VASP relaxed ten defect structures with PBEsol, and then, with r²SCAN+rVV10, the best at each charge that the defect held. A relaxation stops, often at its first step in the second functional, once it is predicted to gain under 4 meV more in the first or 8 meV in the second, and that gain is counted. One that runs out of steps may have up to 50 meV left. The size correction (after Kumagai and Oba) uses a static permittivity of 9 to 25 by axis.", "Only the nearest neighbours are listed, so longer bonds may be left out.", "The remaining notes are on the crystal's structure and ground state.", "The gap in r²SCAN+rVV10 is typically 20 to 30% too narrow, by our tests."], "caution": "Some of these results are doubtful; see the notes after them.", "values": {"host_band_gap_eV": 2.59, "stable_charges": [0, -1], "further_charges_may_be_stable": true, "transition_levels": [{"charges": "0/-1", "above_valence_band_eV": 0.31, "below_conduction_band_eV": 2.29}]}, "structure": {"cell": {"a": 12.281, "b": 7.091, "c": 9.993}, "sites": [["Ba", "4c", 0.1291, 0.25, 0.1421], ["Ba", "4c", 0.1592, 0.25, 0.6901], ["As", "4c", 0.4117, 0.25, 0.9715], ["Se", "4c", 0.395, 0.25, 0.2089], ["Se", "8d", 0.209, 0.0017, 0.4175], ["Br", "4c", 0.4479, 0.25, 0.6081]], "relaxed_in": "r²SCAN+rVV10", "starting_structure": "a calculated one from the Open Quantum Materials Database"}, "ground_state": {"method": "r²SCAN+rVV10", "program": "our DFT code", "energy_above_hull_meV_per_atom": 0, "magnetic_order": "none"}, "notes_on_the_results": {"notes": ["VASP then ran HSE06 on two of the defect's structures and on the perfect cell, with the atoms held. Those are the states that were stable in r²SCAN or might become so, and the hybrid hasn't tested any other charge. The valence-band top is the perfect cell's highest level, moved by r²SCAN's step from its k-point to the true top, and the gap of 2.6 eV is HSE06's by our DFT code.", "As the Fermi level rises through the gap, the defect's charge goes from 0 to −1. (0/−1) lies 0.31 eV above the valence-band top and 2.29 eV below the conduction-band bottom. No positive state was found to be stable in the gap (but no starting structure put a second hole into the first one's distortion).", "Counting from the valence-band top, the study from r²SCAN+rVV10's energies, in the same gap, has (0/−1) at 0.47 eV. That study's energy at a charge of 0 isn't plain r²SCAN's, whose self-interaction tends to spread a carrier. The trapped hole's energy is taken from its orbital, as calculated in the same structure without that carrier.", "At a charge of −1, it has 3 Ba at 2.48 to 2.51 Å, where Br had 5 Ba at 3.29 to 3.69 Å, 1 As at 3.66 Å and 2 Se at 3.92 Å (of which 2 Ba are now 4.50 to 5.12 Å away, 1 As is now 3.98 Å away and 2 Se are now 4.30 to 4.80 Å away), and lies 1.2 Å off the site. At a charge of 0, with one unpaired electron and 91% of the atoms' spin on one O, it has 3 Ba at 2.65 to 2.73 Å, where Br had 5 Ba at 3.29 to 3.69 Å, 1 As at 3.66 Å and 2 Se at 3.92 Å (of which 2 Ba are now 4.61 to 5.22 Å away, 1 As is now 4.02 Å away and 2 Se are now 4.25 to 4.85 Å away), and lies 1.3 Å off the site.", "With self-interaction taken out, the study in r²SCAN traps a hole 0.47 eV from the valence-band top, at a charge of 0. Methods can differ by half an eV or more on such a carrier, even on one structure.", "HSE06 often makes so wide a gap too narrow, by a few tenths of an eV or, in the widest, by over 2 eV, so levels may lie further from one edge or both than is given, and one just inside the true gap may be missed."]}, "run_times": {"this_property": ["Our DFT code, r²SCAN single point (28 atoms, 12 k-points): 19 s on 4 vCPUs (Intel Xeon).", "Our DFT code, r²SCAN single point (28 atoms, 54 k-points): 11 s on 16 vCPUs (AMD EPYC).", "Our DFT code, r²SCAN single point with band energies, 3 runs (28 atoms): from 14 s (24 k-points, bands at 4 k-points) to 52 s (12 k-points, bands at 49 k-points) on 16 vCPUs (Intel Xeon), summing to 99 s.", "Our DFT code, HSE06 single point with band energies (28 atoms, 12 k-points, bands at 3 k-points): 6.1 min on 32 vCPUs (Intel Xeon).", "Our DFT code, r²SCAN DFPT Γ-point phonons, permittivity and Born charges with their ground state (28 atoms, 24 k-points, 72-point k-mesh for the density and further k-points of its own for the field's response): 9.6 min on 16 vCPUs (Intel Xeon).", "Our DFT code, r²SCAN DFPT Γ-point phonons with their ground state (28 atoms, 72 k-points): 7.7 min on 16 vCPUs (Intel Xeon).", "pydefect, finite-size charge corrections, 13 runs: 2 to 7 s each on 4 vCPUs, summing to 43 s.", "Its runs, timed or not, include those on the perfect crystal, and the semilocal search for the defect's structures."]}}